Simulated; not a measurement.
{"formula": "Cu2In2Sn", "space_group": "C2/c", "property": "Bader charges", "method": {"name": "r²SCAN, with Bader's analysis of the density", "program": "our DFT code", "known_error": "In our tests on over 100 crystals, our DFT code's and VASP's mean charges of an element differed by 0.01 e in the median, and by about 0.3 e at most, in perchlorates, where our DFT code's match a calculation with all the electrons."}, "notes": ["A Bader charge is not an oxidation state: in a salt it's usually smaller, and in an alloy it also counts how the atoms share the space.", "Our own script averages the atoms' charges, and gives any maximum of the density on a bond between two like atoms of a non-metal or metalloid to those atoms.", "Electrons between the atoms, as in an electride, count as an atom's unless the density has a maximum there.", "The values leave out spin–orbit coupling.", "The remaining notes are on the crystal's structure and ground state.", "r²SCAN puts grey tin, the reference for Sn, about 0.1 eV per atom too far below white tin, the metal (against the real difference in Mehl et al., arXiv:2010.07168). So a metal's formation energy can be about 0.1 eV too high for each Sn atom, as our fit to measured intermetallics also finds, with a wide scatter. That changes its energy above the hull only where elemental Sn is a competing phase."], "values": {"mean_charges_e": {"Cu": -0.32, "In": 0.23, "Sn": 0.18}, "mean_basin_volumes_Å3": {"Cu": 15.4, "In": 22.6, "Sn": 24.9}}, "structure": {"cell": {"a": 11.45, "b": 6.185, "c": 6.646, "beta": 121.02}, "sites": [["Cu", "8f", 0.0555, 0.1842, 0.4723], ["In", "8f", 0.2106, 0.1173, 0.2656], ["Sn", "4e", 0, 0.579, 0.25]], "relaxed_in": "r²SCAN", "starting_structure": "a calculated one from the Alexandria database"}, "ground_state": {"method": "r²SCAN", "program": "our DFT code", "energy_above_hull_meV_per_atom": 98, "magnetic_order": "none"}, "run_times": {"this_property": ["Our DFT code, r²SCAN single point with Bader charges (10 atoms, 448 k-points): 19 s on 16 vCPUs (AMD EPYC)."]}}